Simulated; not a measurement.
{"formula": "BaPd(IO3)4", "space_group": "P1", "property": "relaxed structure and ground state", "method": {"name": "revPBE", "program": "dft", "in_general": "The crystal is relaxed with density functional theory in a plane-wave PAW code, using revPBE, a GGA functional, with spin. DFT starts from a learned potential's guess (PET-MAD or PET-OMat) where that lies near the starting structure, and from the starting structure too where the guess goes far. A few collinear magnetic orders are tried wherever a moment survives, and the relaxation keeps the starting symmetry unless such an order lowers it. All this is at 0 K, for perfectly ordered crystals, without zero-point energy, spin–orbit coupling, a Hubbard U or long-range dispersion forces."}, "structure": {"cell": {"a": 6.348, "b": 7.833, "c": 8.466, "alpha": 106.01, "beta": 95.6, "gamma": 112.75}, "sites": [["Ba", "1a", -0.0129, -0.0041, 0.0047], ["Pd", "1a", 0.2393, 1.0014, 0.4683], ["I", "1a", 0.3059, 0.7265, 0.7025], ["I", "1a", 0.278, 0.624, 0.1806], ["I", "1a", 0.5895, 0.3491, 0.8428], ["I", "1a", 0.6727, 0.2831, 0.3283], ["O", "1a", 0.0195, 0.3859, 0.0846], ["O", "1a", 0.1186, 0.8302, 0.6126], ["O", "1a", 0.1034, 0.7688, 0.2489], ["O", "1a", 0.1909, 0.7386, 0.8937], ["O", "1a", 0.3165, 0.242, 0.6724], ["O", "1a", 0.3464, 0.172, 0.3218], ["O", "1a", 0.3935, 0.6149, 0.3815], ["O", "1a", 0.4476, 0.2867, 0.0111], ["O", "1a", 0.5907, 0.9422, 0.7783], ["O", "1a", 0.6329, 0.6048, 0.8971], ["O", "1a", 0.712, 0.061, 0.2335], ["O", "1a", 0.8047, 0.3547, 0.5506]], "relaxed_in": "revPBE", "starting_structure": "a measured one from the Crystallography Open Database", "before_relaxation": {"space_group": "P1", "cell": {"a": 5.753, "b": 7.33, "c": 8.119, "alpha": 105.49, "beta": 94.39, "gamma": 112.42}, "sites": [["Ba", "1a", 0, 0, 0], ["Pd", "1a", 0.2128, 0.9973, 0.4757], ["I", "1a", 0.2985, 0.6913, 0.6889], ["I", "1a", 0.3077, 0.6441, 0.1756], ["I", "1a", 0.6072, 0.3428, 0.8489], ["I", "1a", 0.6821, 0.307, 0.3455], ["O", "1a", 0.0314, 0.3975, 0.0949], ["O", "1a", 0.0744, 0.7745, 0.5884], ["O", "1a", 0.1074, 0.7906, 0.2329], ["O", "1a", 0.1694, 0.6942, 0.8845], ["O", "1a", 0.2884, 0.212, 0.7066], ["O", "1a", 0.3424, 0.2166, 0.3568], ["O", "1a", 0.4244, 0.6466, 0.3865], ["O", "1a", 0.4844, 0.3097, 0.0453], ["O", "1a", 0.5784, 0.938, 0.7711], ["O", "1a", 0.6264, 0.6029, 0.8772], ["O", "1a", 0.6944, 0.0628, 0.227], ["O", "1a", 0.8134, 0.3406, 0.5641]]}}, "values": {"volume_Å3_per_atom": 20.17, "density_g_per_cm3": 4.31, "formation_energy_eV_per_atom": -0.532, "band_gap_eV": 1.86, "least_direct_gap_eV": 1.88, "magnetic_order": "none"}, "measured": ["Measured at an unlisted temperature: a = 5.753 Å, b = 7.330 Å, c = 8.119 Å, α = 105.49°, β = 94.39° and γ = 112.42° (Sun et al., Inorganic Chemistry, 2010; COD 4316840). The relaxed volume is 21.5% larger. In the measured cell, the relaxed fractional coordinates put the farthest atom 0.38 Å from its measured place."], "notes_on_the_results": {"notes": ["Relaxed BaPd(IO₃)₄: space group P1, 18 atoms in the primitive cell, 20.17 Å³ per atom, 4.31 g/cm³", "Neighbours: Ba has 9 O at 2.80 to 3.52 Å [1 more O at 4.13 Å]. Pd has 4 O (1 at 2.02, 1 at 2.03 and 2 at 2.04 Å) [PdO₄ square, angles 86 to 94°]. I1, I2, I3 and I4 have 3 O at 1.82 to 1.90 Å [IO₃ trigonal pyramid]. O1, O4, O8, O9, O10 and O11 have 1 I at 1.83 to 1.84 Å and 1 Ba at 2.80 to 2.91 Å. O2 and O3 have 1 I at 1.89 Å, 1 Pd at 2.03 to 2.04 Å (I–O–Pd 119 to 120°) and 1 Ba at 3.28 to 3.52 Å. O5 has 1 I at 1.87 Å and 1 Pd at 2.02 Å (I–O–Pd 122°). O6 has 1 I at 1.90 Å, 1 Pd at 2.04 Å (I–O–Pd 116°) and 1 Ba at 2.94 Å. O7 and O12 have 1 I at 1.82 Å.", "DFT ends in this structure from a learned potential's guess, which lay near the starting structure.", "Formation energy: −0.532 eV per atom, from bcc Ba (space group Im-3m), fcc Pd (space group Fm-3m, ferromagnetic in revPBE, unlike the real metal), solid I₂ (space group Cmce) and O₂ molecules.", "Magnetism: no moments survive from a start with parallel spins.", "Band gap (revPBE): 1.86 eV, indirect, from the zone-boundary point k = (0, 0, 0.5) to the zone-boundary point k = (0.5, 0, −0.5). The least direct gap is 1.88 eV, at the zone-boundary point k = (0.5, 0, −0.5). Here k is in the reciprocal axes of the conventional cell."]}, "run_times": {"this_calculation": ["revPBE single point (18 atoms, 36 k-points, spin-polarised): 43 s on 4 vCPUs (Intel Xeon).", "revPBE single point (18 atoms, 120 k-points): 22 s on 16 vCPUs (Intel Xeon).", "revPBE relaxation, 2 runs (18 atoms, 36 k-points): 7 s (2 steps) and 17 s (9 steps) on 16 vCPUs.", "revPBE single point with band energies, 2 runs (18 atoms, 36 k-points): 15 s (bands at 44 k-points) and 24 s (bands at 111 k-points) on 16 vCPUs (Intel Xeon).", "revPBE single point with band energies (18 atoms, 36 k-points, bands at 15 k-points): 27 s on 4 vCPUs (Intel Xeon).", "Together these used 27 vCPU-minutes."]}}